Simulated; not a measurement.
{"material": "Pb on AlN(10-10)", "family": "contacts to nitride semiconductors", "design": {"semiconductor": "AlN", "face": "(10-10)", "contact": "Pb"}, "name": "Pb on AlN(10-10)", "semiconductor": "AlN", "semiconductor_face": "(10-10)", "contact": "Pb", "contact_structure": "fcc", "contact_space_group": "Fm-3m", "spin": "none, so any magnetic order is left out", "terminating_element": null, "segregated_element": null, "method": "Periodic cells of alternating semiconductor and contact, each with two interfaces and its own orientation of the contact, which takes the strain. The learned potential PET-MAD chose each cell's endings and arrangement. Our DFT code then relaxed all but the semiconductor's middle in r²SCAN (PAW, 480 eV). A barrier joins r²SCAN's Fermi level to the bulk's HSE06 band edges through the electrostatic potential in that middle, with spin–orbit coupling in the valence edge. It and the interface energy are means of the cell's two interfaces. The interface energy is against the bulk semiconductor and the strained contact, whose strain energy is the learned potential's, at the chemical potentials given, which are in the middle of any range that is left free, and against the pure element for any added atoms. That with no reservoir has each cell at the potentials that favour it least, of those that the two crystals allow. A relaxation has settled once its forces are under 0.12 eV/Å and the next step promises under 0.03 eV, or once they are under 0.35 eV/Å and two steps have gained under 0.03 eV.", "check_against_measurements": {"summary": "This method failed its comparison with measurements on such contacts. Against published electron barriers of 13 contacts on GaN and AlN, it was 1.16 eV off (root mean square), though studies of n-type and p-type layers differ by more than that among themselves. Within one study, the difference between two contacts was 1.00 eV off, which is worse than the 0.42 eV of predicting none. AlGaN₂, BN, most compounds and interface energies are unchecked. That comparison came before the search was made to favour stoichiometric faces, and a rerun of most of its cases was still worse than predicting none. The calculated gaps of GaN and AlN are 3.15 and 5.61 eV, against a measured 3.43 (Liu et al., MRS Proceedings) and 6.02 (Physical Review B 82, 075208, 2010). So these values are this method's, and aren't known to be a real contact's.", "properties": {}}, "notes": ["every interface is clean and at 0 K; the search lets the outer 3 to 4 Å of each crystal mix, which for a reactive metal can take up most or all of the contact, as that may be only 11 Å thick", "the search is short and can miss the lowest arrangement, and the barriers have no image lowering or band bending", "the k-mesh is shifted to leave out the zone's centre, so states at a band's very edge aren't sampled; a negative barrier means that the Fermi level lies in the band, and its size is rough", "VASP supplied the band edges' small steps from the k-mesh to the true extrema, and the spin–orbit shift", "in choosing the cells, any more or less N than a stoichiometric face has was priced at whichever end of the semiconductor's range of chemical potentials favours it least"], "caution": "Some of these results are doubtful; see the notes after them.", "electron_barrier_eV": 2.53, "hole_barrier_eV": 3.08, "hse06_band_gap_eV": 5.61, "interface_energy_J_per_m2": 2.1, "interface_energy_with_no_reservoir_J_per_m2": 2.1, "values_are": "means over the cells", "cells_without_a_result": 0, "barrier_standard_error_eV": 0.16, "barrier_standard_error_is": "from the 0.27 eV by which such a contact's cells usually scatter", "chemical_potentials_against_the_elements_eV": {"Al": -1.63, "N": -1.63, "Pb": 0.0}, "cells": [{"contact_face": "(111)", "contact_strains_percent": [1.5, -6.2], "area_angstrom2": 30.9, "formula": "Al36N36Pb15", "electron_barrier_eV": 2.59, "hole_barrier_eV": 3.02, "interface_energy_J_per_m2": 1.97, "k_mesh": [6, 6, 1], "largest_force_eV_per_angstrom": 0.076, "relaxation_settled": true, "thickest_mixed_layer_angstrom": 0.0, "contact_atoms": 15, "contact_atoms_over_3.6_angstrom_from_the_semiconductors": 9, "structure_from_the_learned_potential": {"lattice_angstrom": [[3.106, 4.974, 0.0], [-3.106, 4.974, 0.0], [-0.279, -4.013, 39.728]], "species": ["Pb", "Pb", "Pb", "Pb", "Pb", "Pb", "Al", "N", "N", "Al", "Al", "N", "Al", "N", "N", "N", "Al", "Al", "N", "N", "Al", "Al", "Al", "N", "Al", "N", "Al", "N", "Al", "N", "Al", "N", "Al", "N", "Al", "N", "Al", "N", "Al", "N", "Al", "N", "Al", "N", "Al", "N", "Al", "N", "Al", "N", "Al", "N", "Al", "N", "Al", "N", "Al", "N", "Al", "N", "Al", "N", "Al", "Al", "N", "N", "Al", "Al", "N", "N", "N", "N", "Al", "Al", "Al", "N", "N", "Al", "Pb", "Pb", "Pb", "Pb", "Pb", "Pb", "Pb", "Pb", "Pb"], "cartesian_positions_angstrom": [[1.241, 7.175, -16.974], [1.241, 3.853, -16.926], [-1.9, 5.514, -16.825], [-0.002, 5.284, -14.144], [0.005, 8.477, -13.647], [0.008, 2.059, -13.423], [-0.002, 4.903, -11.157], [-0.0, 3.058, -11.177], [-0.001, 8.104, -11.168], [-0.002, 9.926, -11.048], [-1.54, 7.477, -10.334], [1.525, 5.583, -10.327], [1.538, 7.477, -10.334], [-1.53, 5.583, -10.327], [1.553, 3.083, -8.529], [-1.554, 3.083, -8.529], [1.544, 4.975, -8.49], [-1.546, 4.975, -8.489], [-0.001, 0.598, -7.635], [-0.001, 5.576, -7.622], [-0.0, 2.499, -7.624], [-0.0, 7.477, -7.619], [0.0, 4.984, -5.815], [-0.0, 3.086, -5.838], [0.0, 0.013, -5.819], [-0.0, 8.063, -5.835], [-1.553, 2.501, -4.931], [1.553, 5.576, -4.931], [1.553, 2.501, -4.931], [-1.553, 5.576, -4.931], [1.553, 4.988, -3.138], [1.553, 3.089, -3.138], [-1.553, 4.988, -3.138], [-1.553, 3.089, -3.138], [0.0, 2.501, -2.242], [0.0, 0.602, -2.242], [0.0, 7.475, -2.242], [0.0, 5.576, -2.242], [0.0, 0.014, -0.448], [0.0, 8.062, -0.448], [0.0, 4.988, -0.448], [0.0, 3.089, -0.448], [1.553, 2.501, 0.448], [-1.553, 5.576, 0.448], [-1.553, 2.501, 0.448], [1.553, 5.576, 0.448], [-1.553, 4.988, 2.242], [-1.553, 3.089, 2.242], [1.553, 4.988, 2.242], [1.553, 3.089, 2.242], [0.0, 7.475, 3.138], [0.0, 5.576, 3.138], [0.0, 2.501, 3.138], [0.0, 0.602, 3.138], [0.0, 4.988, 4.931], [0.0, 3.089, 4.931], [0.0, 0.014, 4.931], [0.0, 8.062, 4.931], [-1.553, 2.501, 5.82], [1.552, 5.577, 5.835], [1.553, 2.498, 5.815], [-1.553, 5.574, 5.837], [1.554, 4.992, 7.619], [-1.552, 4.988, 7.624], [1.554, 3.091, 7.621], [-1.552, 3.087, 7.635], [0.01, 2.491, 8.489], [-0.008, 7.464, 8.489], [-0.001, 0.599, 8.528], [0.001, 5.572, 8.528], [0.027, 3.099, 10.325], [-0.026, 8.072, 10.325], [-0.014, 9.966, 10.334], [0.015, 4.993, 10.334], [1.553, 7.445, 11.046], [1.552, 5.622, 11.17], [-1.553, 5.546, 11.176], [-1.553, 7.393, 11.16], [-1.538, 4.55, 13.424], [1.569, 6.0, 13.639], [1.595, 2.813, 14.127], [0.289, 8.089, 16.842], [0.277, 1.457, 16.91], [0.257, 4.768, 17.0], [-0.928, 3.146, 19.88], [-0.95, 6.471, 19.833], [2.162, 4.813, 19.891]]}, "structure_relaxed_in_r2scan": {"lattice_angstrom": [[3.106, 4.974, 0.0], [-3.106, 4.974, 0.0], [-0.242, -3.812, 39.426]], "species": ["Pb", "Pb", "Pb", "Pb", "Pb", "Pb", "Al", "N", "N", "Al", "Al", "N", "Al", "N", "N", "N", "Al", "Al", "N", "N", "Al", "Al", "Al", "N", "Al", "N", "Al", "N", "Al", "N", "Al", "N", "Al", "N", "Al", "N", "Al", "N", "Al", "N", "Al", "N", "Al", "N", "Al", "N", "Al", "N", "Al", "N", "Al", "N", "Al", "N", "Al", "N", "Al", "N", "Al", "N", "Al", "N", "Al", "Al", "N", "N", "Al", "Al", "N", "N", "N", "N", "Al", "Al", "Al", "N", "N", "Al", "Pb", "Pb", "Pb", "Pb", "Pb", "Pb", "Pb", "Pb", "Pb"], "cartesian_positions_angstrom": [[1.302, 6.99, -16.76], [1.286, 3.641, -16.853], [-1.868, 5.315, -16.804], [-0.083, 5.243, -14.096], [-0.017, 8.443, -13.686], [0.009, 2.055, -13.417], [-0.003, 4.935, -11.18], [0.001, 3.089, -11.161], [0.0, 8.143, -11.167], [0.001, 9.966, -11.082], [-1.536, 7.503, -10.34], [1.526, 5.606, -10.321], [1.537, 7.503, -10.342], [-1.528, 5.607, -10.315], [1.554, 3.098, -8.519], [-1.554, 3.097, -8.52], [1.545, 4.991, -8.507], [-1.546, 4.99, -8.505], [-0.001, 0.608, -7.631], [-0.0, 5.584, -7.618], [0.0, 2.509, -7.631], [-0.0, 7.486, -7.624], [0.0, 4.987, -5.824], [-0.0, 3.089, -5.831], [-0.0, 0.017, -5.828], [-0.0, 8.066, -5.828], [-1.553, 2.501, -4.931], [1.553, 5.576, -4.931], [1.553, 2.501, -4.931], [-1.553, 5.576, -4.931], [1.553, 4.988, -3.138], [1.553, 3.089, -3.138], [-1.553, 4.988, -3.138], [-1.553, 3.089, -3.138], [0.0, 2.501, -2.242], [0.0, 0.602, -2.242], [0.0, 7.475, -2.242], [0.0, 5.576, -2.242], [0.0, 0.014, -0.448], [0.0, 8.062, -0.448], [0.0, 4.988, -0.448], [0.0, 3.089, -0.448], [1.553, 2.501, 0.448], [-1.553, 5.576, 0.448], [-1.553, 2.501, 0.448], [1.553, 5.576, 0.448], [-1.553, 4.988, 2.242], [-1.553, 3.089, 2.242], [1.553, 4.988, 2.242], [1.553, 3.089, 2.242], [0.0, 7.475, 3.138], [0.0, 5.576, 3.138], [0.0, 2.501, 3.138], [0.0, 0.602, 3.138], [0.0, 4.988, 4.931], [0.0, 3.089, 4.931], [0.0, 0.014, 4.931], [0.0, 8.062, 4.931], [-1.553, 2.5, 5.828], [1.553, 5.576, 5.829], [1.553, 2.498, 5.824], [-1.553, 5.573, 5.832], [1.553, 4.99, 7.625], [-1.553, 4.987, 7.632], [1.553, 3.088, 7.619], [-1.552, 3.086, 7.632], [0.008, 2.492, 8.508], [-0.007, 7.464, 8.504], [-0.002, 0.6, 8.522], [0.002, 5.571, 8.522], [0.028, 3.099, 10.324], [-0.024, 8.073, 10.314], [-0.017, 9.97, 10.343], [0.016, 4.996, 10.343], [1.552, 7.46, 11.083], [1.552, 5.635, 11.172], [-1.554, 5.548, 11.165], [-1.547, 7.396, 11.179], [-1.535, 4.534, 13.434], [1.547, 5.966, 13.685], [1.656, 2.767, 14.06], [0.223, 8.11, 16.738], [0.195, 1.464, 16.862], [0.257, 4.796, 16.976], [-0.856, 3.164, 19.754], [-0.993, 6.49, 19.692], [2.185, 4.827, 19.808]]}}, {"contact_face": "(311)", "contact_strains_percent": [1.5, -2.0], "area_angstrom2": 61.8, "formula": "Al72N72Pb25", "electron_barrier_eV": 2.56, "hole_barrier_eV": 3.04, "interface_energy_J_per_m2": 2.16, "k_mesh": [4, 4, 1], "largest_force_eV_per_angstrom": 0.109, "relaxation_settled": true, "thickest_mixed_layer_angstrom": 0.0, "contact_atoms": 25, "contact_atoms_over_3.6_angstrom_from_the_semiconductors": 15, "structure_from_the_learned_potential": {"lattice_angstrom": [[-6.212, 0.0, 0.0], [-3.106, -9.947, 0.0], [-1.863, 0.482, 37.996]], "species": ["Pb", "Pb", "Pb", "Pb", "Pb", "Pb", "Pb", "Pb", "N", "N", "N", "N", "Al", "Al", "Al", "Al", "N", "N", "Al", "Al", "Al", "Al", "N", "N", "N", "Al", "N", "Al", "N", "N", "Al", "Al", "N", "N", "N", "N", "Al", "Al", "Al", "Al", "Al", "N", "Al", "N", "Al", "N", "Al", "N", "Al", "N", "Al", "N", "Al", "N", "Al", "N", "Al", "N", "Al", "N", "Al", "N", "Al", "N", "Al", "N", "Al", "N", "Al", "N", "Al", "N", "Al", "N", "Al", "N", "Al", "N", "Al", "N", "Al", "N", "Al", "N", "Al", "N", "Al", "N", "Al", "N", "Al", "N", "Al", "N", "Al", "N", "Al", "N", "Al", "N", "Al", "N", "Al", "N", "Al", "N", "Al", "N", "Al", "N", "Al", "N", "Al", "N", "Al", "N", "Al", "N", "Al", "N", "Al", "Al", "Al", "Al", "N", "N", "N", "N", "Al", "Al", "N", "N", "N", "Al", "N", "Al", "N", "N", "Al", "Al", "Al", "Al", "N", "N", "Al", "Al", "Al", "N", "Al", "N", "N", "N", "Pb", "Pb", "Pb", "Pb", "Pb", "Pb", "Pb", "Pb", "Pb", "Pb", "Pb", "Pb", "Pb", "Pb", "Pb", "Pb", "Pb"], "cartesian_positions_angstrom": [[-7.93, -8.155, -17.048], [-3.159, -1.844, -16.526], [-0.822, -4.413, -16.54], [-2.988, 0.24, -14.172], [-3.048, -3.041, -13.324], [-6.312, -6.543, -13.646], [-3.12, -7.888, -13.414], [-6.15, -3.084, -13.332], [-3.12, -6.837, -11.185], [-6.217, -1.886, -11.192], [-3.115, -1.906, -11.162], [-6.222, -6.834, -11.182], [-6.228, -0.046, -11.164], [-3.119, -0.067, -11.176], [-3.113, -5.01, -11.104], [-6.221, -5.016, -11.038], [-4.681, -9.344, -10.361], [-7.773, -9.348, -10.364], [-4.673, -7.446, -10.351], [-7.772, -7.446, -10.352], [-4.668, -2.468, -10.311], [-1.557, -2.464, -10.314], [-1.564, -4.36, -10.294], [-4.664, -4.365, -10.296], [-4.667, -6.868, -8.538], [-1.565, 0.008, -8.512], [-7.774, -6.873, -8.538], [-4.668, 0.011, -8.51], [-4.668, -1.882, -8.518], [-1.559, -1.887, -8.52], [-4.664, -4.976, -8.474], [-7.774, -4.979, -8.474], [-3.119, -9.346, -7.639], [-6.221, -9.342, -7.635], [-6.22, -4.373, -7.618], [-3.113, -4.372, -7.616], [-6.219, -7.446, -7.63], [-3.116, -7.45, -7.63], [-3.114, -2.469, -7.612], [-6.218, -2.47, -7.613], [-3.105, -4.965, -5.813], [-3.107, -6.865, -5.84], [-6.212, -4.965, -5.814], [-6.212, -6.864, -5.838], [-3.105, -9.931, -5.822], [-6.211, -1.88, -5.832], [-6.213, -9.935, -5.82], [-3.105, -1.884, -5.831], [-4.659, -7.446, -4.931], [-4.659, -9.345, -4.931], [-7.765, -7.446, -4.931], [-7.765, -9.345, -4.931], [-1.553, -2.472, -4.931], [-1.553, -4.371, -4.931], [-4.659, -2.472, -4.931], [-4.659, -4.371, -4.931], [-1.553, -4.959, -3.138], [-7.765, -6.858, -3.138], [-4.659, -4.959, -3.138], [-4.659, -6.858, -3.138], [-7.765, -9.932, -3.138], [-4.659, -1.885, -3.138], [-4.659, -9.932, -3.138], [-1.553, -1.885, -3.138], [-3.106, -7.446, -2.242], [-3.106, -9.345, -2.242], [-6.212, -7.446, -2.242], [-6.212, -9.345, -2.242], [-6.212, -2.472, -2.242], [-6.212, -4.371, -2.242], [-3.106, -2.472, -2.242], [-3.106, -4.371, -2.242], [-6.212, -4.959, -0.448], [-6.212, -6.858, -0.448], [-3.106, -4.959, -0.448], [-3.106, -6.858, -0.448], [-6.212, -9.932, -0.448], [-3.106, -1.885, -0.448], [-3.106, -9.932, -0.448], [-6.212, -1.885, -0.448], [-7.765, -7.446, 0.448], [-7.765, -9.345, 0.448], [-4.659, -7.446, 0.448], [-4.659, -9.345, 0.448], [-4.659, -2.472, 0.448], [-4.659, -4.371, 0.448], [-1.553, -2.472, 0.448], [-1.553, -4.371, 0.448], [-4.659, -4.959, 2.242], [-4.659, -6.858, 2.242], [-1.553, -4.959, 2.242], [-7.765, -6.858, 2.242], [-4.659, -9.932, 2.242], [-1.553, -1.885, 2.242], [-7.765, -9.932, 2.242], [-4.659, -1.885, 2.242], [-6.212, -7.446, 3.138], [-6.212, -9.345, 3.138], [-3.106, -7.446, 3.138], [-3.106, -9.345, 3.138], [-3.106, -2.472, 3.138], [-3.106, -4.371, 3.138], [-6.212, -2.472, 3.138], [-6.212, -4.371, 3.138], [-3.106, -4.959, 4.931], [-3.106, -6.858, 4.931], [-6.212, -4.959, 4.931], [-6.212, -6.858, 4.931], [-3.106, -9.932, 4.931], [-6.212, -1.885, 4.931], [-6.212, -9.932, 4.931], [-3.106, -1.885, 4.931], [-4.659, -7.442, 5.82], [-4.659, -9.339, 5.837], [-7.764, -7.444, 5.822], [-7.764, -9.342, 5.834], [-1.553, -2.475, 5.815], [-1.552, -4.373, 5.838], [-4.658, -2.475, 5.81], [-4.66, -4.372, 5.838], [-1.554, 0.019, 7.616], [-4.661, 0.021, 7.616], [-7.77, -4.962, 7.624], [-4.659, -4.961, 7.622], [-4.657, -1.879, 7.612], [-1.546, -1.883, 7.624], [-7.762, -6.859, 7.639], [-4.661, -6.861, 7.64], [-6.203, -2.487, 8.478], [-3.106, -2.483, 8.472], [-6.212, -9.342, 8.522], [-3.109, -9.341, 8.523], [-3.111, -4.376, 8.537], [-3.105, -7.449, 8.508], [-6.214, -4.383, 8.534], [-6.212, -7.452, 8.515], [-6.197, -1.871, 10.302], [-3.105, -1.87, 10.289], [-3.099, 0.024, 10.312], [-6.209, 0.024, 10.313], [-3.105, -4.957, 10.342], [-6.22, -4.955, 10.343], [-3.106, -6.855, 10.348], [-6.211, -6.854, 10.371], [-1.55, -2.497, 11.062], [-4.647, -2.515, 11.105], [-4.649, -7.496, 11.182], [-1.559, -4.332, 11.168], [-7.772, -7.516, 11.168], [-7.758, -9.36, 11.17], [-4.655, -9.34, 11.186], [-4.662, -4.345, 11.188], [-1.483, -0.505, 13.368], [-4.797, -5.343, 13.374], [-4.649, -0.614, 13.326], [-1.622, -4.104, 13.582], [-8.42, -7.324, 14.061], [-4.993, -3.13, 15.884], [-6.655, -5.861, 16.775], [-1.851, -2.273, 16.707], [-6.304, -9.183, 15.892], [-8.426, -10.24, 18.216], [-3.56, -7.642, 16.848], [-6.77, -7.228, 19.718], [-3.418, -4.774, 18.353], [-2.23, -0.253, 19.308], [-1.949, -0.334, 22.485], [-5.575, -5.28, 22.211], [-6.452, -3.561, 19.238]]}, "structure_relaxed_in_r2scan": {"lattice_angstrom": [[-6.212, 0.0, 0.0], [-3.106, -9.947, 0.0], [-1.506, 0.148, 37.662]], "species": ["Pb", "Pb", "Pb", "Pb", "Pb", "Pb", "Pb", "Pb", "N", "N", "N", "N", "Al", "Al", "Al", "Al", "N", "N", "Al", "Al", "Al", "Al", "N", "N", "N", "Al", "N", "Al", "N", "N", "Al", "Al", "N", "N", "N", "N", "Al", "Al", "Al", "Al", "Al", "N", "Al", "N", "Al", "N", "Al", "N", "Al", "N", "Al", "N", "Al", "N", "Al", "N", "Al", "N", "Al", "N", "Al", "N", "Al", "N", "Al", "N", "Al", "N", "Al", "N", "Al", "N", "Al", "N", "Al", "N", "Al", "N", "Al", "N", "Al", "N", "Al", "N", "Al", "N", "Al", "N", "Al", "N", "Al", "N", "Al", "N", "Al", "N", "Al", "N", "Al", "N", "Al", "N", "Al", "N", "Al", "N", "Al", "N", "Al", "N", "Al", "N", "Al", "N", "Al", "N", "Al", "N", "Al", "N", "Al", "Al", "Al", "Al", "N", "N", "N", "N", "Al", "Al", "N", "N", "N", "Al", "N", "Al", "N", "N", "Al", "Al", "Al", "Al", "N", "N", "Al", "Al", "Al", "N", "Al", "N", "N", "N", "Pb", "Pb", "Pb", "Pb", "Pb", "Pb", "Pb", "Pb", "Pb", "Pb", "Pb", "Pb", "Pb", "Pb", "Pb", "Pb", "Pb"], "cartesian_positions_angstrom": [[-7.956, -7.871, -16.735], [-3.084, -1.795, -16.695], [-1.047, -4.512, -16.436], [-3.06, 0.163, -14.199], [-2.968, -3.001, -13.322], [-6.473, -6.678, -13.646], [-3.226, -8.011, -13.423], [-6.048, -3.183, -13.339], [-3.114, -6.822, -11.18], [-6.204, -1.878, -11.178], [-3.098, -1.887, -11.124], [-6.218, -6.817, -11.178], [-6.21, -0.05, -11.165], [-3.105, -0.06, -11.192], [-3.106, -4.993, -11.144], [-6.201, -4.992, -11.069], [-4.664, -9.338, -10.356], [-7.758, -9.336, -10.358], [-4.663, -7.434, -10.358], [-7.772, -7.432, -10.357], [-4.655, -2.461, -10.315], [-1.541, -2.462, -10.316], [-1.553, -4.359, -10.296], [-4.647, -4.357, -10.284], [-4.662, -6.868, -8.528], [-1.554, 0.009, -8.524], [-7.765, -6.867, -8.529], [-4.656, 0.01, -8.524], [-4.66, -1.881, -8.508], [-1.546, -1.883, -8.508], [-4.652, -4.975, -8.489], [-7.767, -4.974, -8.494], [-3.105, -9.346, -7.638], [-6.211, -9.347, -7.635], [-6.21, -4.375, -7.618], [-3.103, -4.372, -7.613], [-6.213, -7.448, -7.631], [-3.107, -7.449, -7.633], [-3.103, -2.469, -7.622], [-6.209, -2.471, -7.617], [-3.105, -4.963, -5.82], [-3.106, -6.861, -5.834], [-6.212, -4.963, -5.822], [-6.212, -6.861, -5.833], [-3.106, -9.933, -5.831], [-6.211, -1.884, -5.826], [-6.212, -9.934, -5.83], [-3.106, -1.884, -5.828], [-4.659, -7.446, -4.931], [-4.659, -9.345, -4.931], [-7.765, -7.446, -4.931], [-7.765, -9.345, -4.931], [-1.553, -2.472, -4.931], [-1.553, -4.371, -4.931], [-4.659, -2.472, -4.931], [-4.659, -4.371, -4.931], [-1.553, -4.959, -3.138], [-7.765, -6.858, -3.138], [-4.659, -4.959, -3.138], [-4.659, -6.858, -3.138], [-7.765, -9.932, -3.138], [-4.659, -1.885, -3.138], [-4.659, -9.932, -3.138], [-1.553, -1.885, -3.138], [-3.106, -7.446, -2.242], [-3.106, -9.345, -2.242], [-6.212, -7.446, -2.242], [-6.212, -9.345, -2.242], [-6.212, -2.472, -2.242], [-6.212, -4.371, -2.242], [-3.106, -2.472, -2.242], [-3.106, -4.371, -2.242], [-6.212, -4.959, -0.448], [-6.212, -6.858, -0.448], [-3.106, -4.959, -0.448], [-3.106, -6.858, -0.448], [-6.212, -9.932, -0.448], [-3.106, -1.885, -0.448], [-3.106, -9.932, -0.448], [-6.212, -1.885, -0.448], [-7.765, -7.446, 0.448], [-7.765, -9.345, 0.448], [-4.659, -7.446, 0.448], [-4.659, -9.345, 0.448], [-4.659, -2.472, 0.448], [-4.659, -4.371, 0.448], [-1.553, -2.472, 0.448], [-1.553, -4.371, 0.448], [-4.659, -4.959, 2.242], [-4.659, -6.858, 2.242], [-1.553, -4.959, 2.242], [-7.765, -6.858, 2.242], [-4.659, -9.932, 2.242], [-1.553, -1.885, 2.242], [-7.765, -9.932, 2.242], [-4.659, -1.885, 2.242], [-6.212, -7.446, 3.138], [-6.212, -9.345, 3.138], [-3.106, -7.446, 3.138], [-3.106, -9.345, 3.138], [-3.106, -2.472, 3.138], [-3.106, -4.371, 3.138], [-6.212, -2.472, 3.138], [-6.212, -4.371, 3.138], [-3.106, -4.959, 4.931], [-3.106, -6.858, 4.931], [-6.212, -4.959, 4.931], [-6.212, -6.858, 4.931], [-3.106, -9.932, 4.931], [-6.212, -1.885, 4.931], [-6.212, -9.932, 4.931], [-3.106, -1.885, 4.931], [-4.66, -7.445, 5.831], [-4.659, -9.343, 5.827], [-7.765, -7.445, 5.831], [-7.765, -9.342, 5.827], [-1.554, -2.475, 5.823], [-1.554, -4.373, 5.835], [-4.66, -2.475, 5.822], [-4.66, -4.373, 5.836], [-1.557, 0.021, 7.62], [-4.662, 0.021, 7.621], [-7.774, -4.955, 7.635], [-4.667, -4.956, 7.636], [-4.665, -1.881, 7.613], [-1.558, -1.882, 7.616], [-7.771, -6.853, 7.634], [-4.668, -6.854, 7.636], [-6.216, -2.48, 8.494], [-3.115, -2.481, 8.492], [-6.214, -9.335, 8.51], [-3.11, -9.336, 8.509], [-3.116, -4.374, 8.535], [-3.112, -7.443, 8.519], [-6.222, -4.375, 8.537], [-6.221, -7.443, 8.526], [-6.213, -1.865, 10.29], [-3.121, -1.864, 10.284], [-3.11, 0.03, 10.317], [-6.212, 0.032, 10.316], [-3.122, -4.937, 10.366], [-6.236, -4.933, 10.367], [-3.116, -6.839, 10.342], [-6.229, -6.84, 10.363], [-1.565, -2.479, 11.094], [-4.664, -2.497, 11.144], [-4.663, -7.5, 11.166], [-1.577, -4.31, 11.189], [-7.784, -7.503, 11.19], [-7.764, -9.336, 11.148], [-4.663, -9.328, 11.164], [-4.679, -4.337, 11.209], [-1.46, -0.524, 13.366], [-4.931, -5.385, 13.436], [-4.683, -0.64, 13.298], [-1.763, -4.074, 13.664], [-8.463, -7.233, 14.009], [-4.92, -3.083, 15.745], [-6.486, -5.913, 16.63], [-1.891, -1.998, 16.747], [-6.316, -9.109, 15.579], [-8.264, -10.472, 17.94], [-3.493, -7.634, 16.887], [-6.508, -7.044, 19.59], [-3.246, -4.724, 18.111], [-2.035, -0.051, 19.264], [-1.475, -0.736, 22.289], [-5.453, -5.456, 22.212], [-6.373, -3.659, 19.06]]}}, {"contact_face": "(100)", "contact_strains_percent": [-0.5, -6.8], "area_angstrom2": 46.3, "formula": "Al54N54Pb24", "electron_barrier_eV": 2.43, "hole_barrier_eV": 3.18, "interface_energy_J_per_m2": 2.17, "k_mesh": [6, 4, 1], "largest_force_eV_per_angstrom": 0.102, "relaxation_settled": true, "thickest_mixed_layer_angstrom": 0.0, "contact_atoms": 24, "contact_atoms_over_3.6_angstrom_from_the_semiconductors": 16, "structure_from_the_learned_potential": {"lattice_angstrom": [[0.0, 4.974, 0.0], [-9.318, 0.0, 0.0], [-0.009, -0.053, 41.27]], "species": ["Pb", "Pb", "Pb", "Pb", "Pb", "Pb", "Pb", "Pb", "Al", "N", "N", "Al", "Al", "N", "N", "N", "N", "Al", "Al", "Al", "Al", "Al", "N", "N", "N", "Al", "N", "N", "N", "Al", "Al", "Al", "Al", "N", "Al", "N", "Al", "N", "Al", "N", "Al", "N", "Al", "N", "Al", "N", "Al", "N", "Al", "N", "Al", "N", "Al", "N", "Al", "N", "Al", "N", "Al", "N", "Al", "N", "Al", "N", "Al", "N", "Al", "N", "Al", "N", "Al", "N", "Al", "N", "Al", "N", "Al", "N", "Al", "N", "Al", "N", "Al", "N", "Al", "N", "Al", "N", "Al", "N", "Al", "N", "Al", "Al", "Al", "N", "N", "N", "Al", "N", "N", "N", "Al", "Al", "Al", "Al", "Al", "N", "N", "N", "N", "N", "Al", "Al", "N", "Al", "Pb", "Pb", "Pb", "Pb", "Pb", "Pb", "Pb", "Pb", "Pb", "Pb", "Pb", "Pb", "Pb", "Pb", "Pb", "Pb"], "cartesian_positions_angstrom": [[-1.574, 2.951, -16.831], [-3.985, 0.462, -16.712], [-8.469, 0.462, -16.718], [-6.227, 2.955, -16.486], [-1.564, 0.463, -14.144], [-3.391, 2.926, -13.519], [-9.045, 2.927, -13.517], [-6.218, 1.769, -13.338], [-6.214, 4.912, -11.173], [-6.213, 3.066, -11.205], [-3.118, 3.112, -11.147], [-0.012, 4.945, -11.104], [-3.096, 4.945, -11.104], [-9.309, 3.113, -11.147], [-7.767, 0.6, -10.336], [-4.66, 0.6, -10.336], [-1.555, 0.625, -10.323], [-1.554, 2.512, -10.332], [-4.672, 2.496, -10.32], [-7.754, 2.496, -10.32], [-4.662, 4.972, -8.496], [-7.764, 4.972, -8.496], [-1.554, 3.087, -8.53], [-4.664, 3.08, -8.526], [-7.761, 3.08, -8.525], [-1.554, 4.977, -8.482], [-6.213, 0.598, -7.631], [-3.109, 0.6, -7.63], [-9.317, 0.601, -7.63], [-9.318, 2.501, -7.62], [-3.108, 2.501, -7.62], [-6.212, 2.497, -7.615], [-6.212, 0.011, -5.817], [-6.212, 3.087, -5.836], [-3.106, 0.012, -5.816], [-3.106, 3.088, -5.838], [0.001, 0.012, -5.816], [0.0, 3.088, -5.838], [-7.765, 2.501, -4.931], [-7.765, 0.602, -4.931], [-4.659, 2.501, -4.931], [-4.659, 0.602, -4.931], [-1.553, 2.501, -4.931], [-1.553, 0.602, -4.931], [-4.659, 0.014, -3.138], [-4.659, 3.089, -3.138], [-1.553, 0.014, -3.138], [-1.553, 3.089, -3.138], [-7.765, 0.014, -3.138], [-7.765, 3.089, -3.138], [-6.212, 2.501, -2.242], [-6.212, 0.602, -2.242], [-3.106, 2.501, -2.242], [-3.106, 0.602, -2.242], [0.0, 2.501, -2.242], [0.0, 0.602, -2.242], [-3.106, 0.014, -0.448], [-3.106, 3.089, -0.448], [0.0, 0.014, -0.448], [0.0, 3.089, -0.448], [-6.212, 0.014, -0.448], [-6.212, 3.089, -0.448], [-4.659, 2.501, 0.448], [-4.659, 0.602, 0.448], [-1.553, 2.501, 0.448], [-1.553, 0.602, 0.448], [-7.765, 2.501, 0.448], [-7.765, 0.602, 0.448], [-1.553, 0.014, 2.242], [-1.553, 3.089, 2.242], [-7.765, 0.014, 2.242], [-7.765, 3.089, 2.242], [-4.659, 0.014, 2.242], [-4.659, 3.089, 2.242], [-3.106, 2.501, 3.138], [-3.106, 0.602, 3.138], [0.0, 2.501, 3.138], [0.0, 0.602, 3.138], [-6.212, 2.501, 3.138], [-6.212, 0.602, 3.138], [0.0, 0.014, 4.931], [0.0, 3.089, 4.931], [-6.212, 0.014, 4.931], [-6.212, 3.089, 4.931], [-3.106, 0.014, 4.931], [-3.106, 3.089, 4.931], [-1.553, 2.499, 5.817], [-1.553, 0.601, 5.836], [-7.765, 2.5, 5.816], [-7.765, 0.603, 5.837], [-4.658, 2.5, 5.816], [-4.659, 0.603, 5.837], [-1.552, 4.984, 7.615], [-4.657, 4.989, 7.619], [-7.765, 4.989, 7.619], [-4.656, 3.089, 7.63], [-7.766, 3.089, 7.63], [-1.552, 3.085, 7.631], [-6.21, 2.492, 8.482], [-0.003, 0.595, 8.525], [-3.101, 0.595, 8.525], [-6.211, 0.601, 8.529], [-3.103, 2.487, 8.495], [0.0, 2.486, 8.495], [-3.093, 4.984, 10.319], [-0.01, 4.984, 10.32], [-6.211, 5.001, 10.332], [-6.21, 3.114, 10.32], [-9.315, 3.088, 10.336], [-3.105, 3.088, 10.335], [-4.648, 0.628, 11.148], [-7.774, 0.628, 11.149], [-7.752, 2.461, 11.104], [-4.67, 2.462, 11.106], [-1.552, 0.582, 11.204], [-1.552, 2.425, 11.17], [-1.554, 4.254, 13.335], [-4.378, 0.439, 13.517], [-8.049, 0.434, 13.52], [-6.215, 2.946, 14.121], [-1.57, 0.41, 16.501], [-3.824, 2.891, 16.709], [-8.642, 2.894, 16.702], [-6.235, 0.406, 16.819], [-1.57, 2.925, 19.3], [-8.612, 0.43, 19.265], [-6.233, 2.922, 19.198], [-3.851, 0.428, 19.266], [-1.578, 0.43, 22.064], [-8.513, 2.914, 22.0], [-6.235, 0.435, 21.967], [-3.961, 2.915, 21.999]]}, "structure_relaxed_in_r2scan": {"lattice_angstrom": [[0.0, 4.974, 0.0], [-9.318, 0.0, 0.0], [-0.009, -0.091, 41.325]], "species": ["Pb", "Pb", "Pb", "Pb", "Pb", "Pb", "Pb", "Pb", "Al", "N", "N", "Al", "Al", "N", "N", "N", "N", "Al", "Al", "Al", "Al", "Al", "N", "N", "N", "Al", "N", "N", "N", "Al", "Al", "Al", "Al", "N", "Al", "N", "Al", "N", "Al", "N", "Al", "N", "Al", "N", "Al", "N", "Al", "N", "Al", "N", "Al", "N", "Al", "N", "Al", "N", "Al", "N", "Al", "N", "Al", "N", "Al", "N", "Al", "N", "Al", "N", "Al", "N", "Al", "N", "Al", "N", "Al", "N", "Al", "N", "Al", "N", "Al", "N", "Al", "N", "Al", "N", "Al", "N", "Al", "N", "Al", "N", "Al", "Al", "Al", "N", "N", "N", "Al", "N", "N", "N", "Al", "Al", "Al", "Al", "Al", "N", "N", "N", "N", "N", "Al", "Al", "N", "Al", "Pb", "Pb", "Pb", "Pb", "Pb", "Pb", "Pb", "Pb", "Pb", "Pb", "Pb", "Pb", "Pb", "Pb", "Pb", "Pb"], "cartesian_positions_angstrom": [[-1.563, 3.073, -16.849], [-4.018, 0.501, -16.64], [-8.425, 0.501, -16.644], [-6.221, 3.07, -16.375], [-1.555, 0.349, -14.102], [-3.33, 2.807, -13.53], [-9.099, 2.805, -13.529], [-6.214, 1.768, -13.362], [-6.212, 4.93, -11.184], [-6.212, 3.092, -11.196], [-3.113, 3.125, -11.142], [-0.022, 4.963, -11.14], [-3.084, 4.962, -11.14], [-9.311, 3.126, -11.141], [-7.771, 0.609, -10.334], [-4.654, 0.609, -10.334], [-1.553, 0.63, -10.296], [-1.554, 2.52, -10.331], [-4.67, 2.51, -10.331], [-7.754, 2.51, -10.331], [-4.658, 4.98, -8.516], [-7.766, 4.98, -8.516], [-1.553, 3.092, -8.515], [-4.663, 3.086, -8.518], [-7.762, 3.086, -8.518], [-1.553, 4.983, -8.493], [-6.212, 0.6, -7.632], [-3.11, 0.603, -7.623], [-9.314, 0.603, -7.622], [-9.316, 2.504, -7.625], [-3.108, 2.504, -7.625], [-6.212, 2.501, -7.623], [-6.212, 0.013, -5.829], [-6.212, 3.088, -5.83], [-3.107, 0.013, -5.824], [-3.106, 3.089, -5.83], [0.001, 0.013, -5.824], [0.0, 3.089, -5.83], [-7.765, 2.501, -4.931], [-7.765, 0.602, -4.931], [-4.659, 2.501, -4.931], [-4.659, 0.602, -4.931], [-1.553, 2.501, -4.931], [-1.553, 0.602, -4.931], [-4.659, 0.014, -3.138], [-4.659, 3.089, -3.138], [-1.553, 0.014, -3.138], [-1.553, 3.089, -3.138], [-7.765, 0.014, -3.138], [-7.765, 3.089, -3.138], [-6.212, 2.501, -2.242], [-6.212, 0.602, -2.242], [-3.106, 2.501, -2.242], [-3.106, 0.602, -2.242], [0.0, 2.501, -2.242], [0.0, 0.602, -2.242], [-3.106, 0.014, -0.448], [-3.106, 3.089, -0.448], [0.0, 0.014, -0.448], [0.0, 3.089, -0.448], [-6.212, 0.014, -0.448], [-6.212, 3.089, -0.448], [-4.659, 2.501, 0.448], [-4.659, 0.602, 0.448], [-1.553, 2.501, 0.448], [-1.553, 0.602, 0.448], [-7.765, 2.501, 0.448], [-7.765, 0.602, 0.448], [-1.553, 0.014, 2.242], [-1.553, 3.089, 2.242], [-7.765, 0.014, 2.242], [-7.765, 3.089, 2.242], [-4.659, 0.014, 2.242], [-4.659, 3.089, 2.242], [-3.106, 2.501, 3.138], [-3.106, 0.602, 3.138], [0.0, 2.501, 3.138], [0.0, 0.602, 3.138], [-6.212, 2.501, 3.138], [-6.212, 0.602, 3.138], [0.0, 0.014, 4.931], [0.0, 3.089, 4.931], [-6.212, 0.014, 4.931], [-6.212, 3.089, 4.931], [-3.106, 0.014, 4.931], [-3.106, 3.089, 4.931], [-1.553, 2.5, 5.829], [-1.553, 0.601, 5.829], [-7.766, 2.5, 5.824], [-7.765, 0.602, 5.83], [-4.658, 2.5, 5.824], [-4.659, 0.602, 5.83], [-1.553, 4.988, 7.623], [-4.657, 4.991, 7.625], [-7.767, 4.991, 7.625], [-4.655, 3.09, 7.622], [-7.769, 3.09, 7.622], [-1.553, 3.088, 7.632], [-6.212, 2.497, 8.492], [-0.004, 0.6, 8.518], [-3.103, 0.6, 8.518], [-6.212, 0.606, 8.515], [-3.107, 2.494, 8.516], [0.001, 2.494, 8.516], [-3.095, 4.997, 10.33], [-0.011, 4.997, 10.33], [-6.212, 5.007, 10.331], [-6.212, 3.118, 10.294], [-9.313, 3.097, 10.333], [-3.112, 3.097, 10.333], [-4.652, 0.64, 11.141], [-7.772, 0.64, 11.142], [-7.743, 2.477, 11.138], [-4.681, 2.477, 11.139], [-1.553, 0.606, 11.195], [-1.554, 2.446, 11.189], [-1.555, 4.261, 13.358], [-4.44, 0.315, 13.526], [-7.99, 0.316, 13.529], [-6.214, 2.832, 14.088], [-1.569, 0.498, 16.446], [-3.792, 2.91, 16.62], [-8.667, 2.91, 16.617], [-6.23, 0.512, 16.839], [-1.571, 2.971, 19.331], [-8.513, 0.437, 19.3], [-6.23, 2.949, 19.103], [-3.947, 0.437, 19.304], [-1.572, 0.458, 22.205], [-8.612, 2.932, 22.009], [-6.232, 0.501, 21.993], [-3.851, 2.932, 22.013]]}}], "notes_on_the_results": {"notes": ["in cell 2 the thin contact has sheared, changed its structure or lost its order, as most atoms in its middle have left its crystal's sites, and the interface energy includes what that gained"]}, "run_times": ["structure search with the learned potential PET-MAD, 3 runs (87 to 169 atoms): 236 to 424 s each on 16 vCPUs (AMD EPYC, Intel Xeon).", "r²SCAN relaxation in our DFT code, 3 runs (87 to 169 atoms): 296 to 661 s each on 16 vCPUs (Intel Xeon).", "r²SCAN single point in our DFT code (87 atoms): 311 s on 16 vCPUs (Intel Xeon).", "r²SCAN single point in our DFT code, 2 runs (132 to 169 atoms): 129 to 179 s each on 16 vCPUs (Intel Xeon)."]}